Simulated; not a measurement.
{"formula": "RbMnW2O8", "space_group": "C2/m", "property": "magnetocrystalline anisotropy and orbital moments", "method": {"name": "r²SCAN with spin–orbit coupling, in the projected form, by second variation", "program": "dft", "known_error": "Our tests hardly cover such a crystal, and so don't give its error. r²SCAN has no unique form for spins that can tilt. On 60 random magnets with small cells, in the DFT code but with older PAW data and coarser k-meshes, the spin–orbit part in its multicollinear form, which we trust less, differed from the projected form's by a median of 21%, and had the other sign for 6. In the projected form, second variation came within 10% of self-consistent runs for 56 of the 58 of those that had both."}, "notes": ["These values belong to the calculated collinear order, which may well not be the real one, and another order would have others.", "With so heavy an element, second variation can be a third off a self-consistent result.", "None of the insulators with first-row d³ or high-spin d⁵ ions that we set against measurement had a measured anisotropy over 0.3 meV per magnetic atom. Where the calculated one was larger, PBE and r²SCAN have differed by as much as a factor of two or three.", "The anisotropy is for 0 K, and includes the dipolar energy. We haven't tested the orbital moments against measurements.", "An element's sites are numbered as they come in the structure.", "The remaining notes are on the crystal's structure and ground state.", "In our tests on oxides, the gap in r²SCAN with a U missed measured ones by 0.5 eV on average, and was about as often too wide as too narrow.", "r²SCAN+U can choose the wrong magnetic order, or give one to a crystal that really has none."], "caution": "Some of these results are doubtful; see the notes after them.", "values": {"anisotropy_constant_MJ_per_m3": 1.23, "anisotropy_energy_meV_per_magnetic_atom": 1.6, "easy_axis": "[1 0 −0.88]", "hard_axis": "[0.11 1 0.21]", "direction_is_clear_of_the_known_error": null, "orbital_moments_μB": {"spins along [1 0 −0.88]": {"Mn": -0.046}, "spins along [1 −1 2]": {"Mn": -0.015}}}, "structure": {"cell": {"a": 10.09, "b": 5.652, "c": 7.447, "beta": 93.13}, "sites": [["Rb", "2a", 0, 0, 0], ["Mn", "2c", 0, 0, 0.5], ["W", "4i", 0.3395, 0, 0.2675], ["O", "4i", 0.177, 0, 0.3431], ["O", "4i", 0.33, 0, 0.0335], ["O", "8j", 0.072, 0.2369, 0.6598]], "relaxed_in": "r²SCAN+U (U = 1.7 eV on Mn and 3 eV on W)", "starting_structure": "a calculated one from the Open Quantum Materials Database"}, "ground_state": {"method": "r²SCAN+U", "program": "dft", "energy_above_hull_meV_per_atom": 58, "magnetic_order": "antiferromagnetic"}, "notes_on_the_results": {"notes": ["In the calculated order, spins are opposed in all of the Mn–Mn pairs at 5.65 Å and in half at 5.78 Å. The real crystal's pattern can be another.", "These values may be far off, even in sign, since it is an insulator whose Mn has 4 of one spin's d orbitals, and none of the other's, over 80% full.", "Spin–orbit coupling is added to the collinear state by second variation. In r²SCAN the spin moments within atomic spheres are Mn ±3.25, O1 ±0.04 μB. This calculation leaves out the U, so its moments and gap differ from the ground state's. Without spin–orbit coupling, and on a rough k-mesh, the gap is about 1.5 eV.", "The easiest direction comes out as [1 0 −0.88]. Spins along [1 −1 2] cost 1.63 meV per magnetic atom more, and along [0.11 1 0.21], the hardest, 1.70. The barrier between the first two is K = 1.23 MJ/m³. The order has less symmetry than the crystal, and this is for the domain whose spins are reversed by the shortest step along [110] and kept by that along [1 −1 0].", "In meV per magnetic atom, the energy along [1 −1 2] less that along [1 0 −0.88] is made of +1.63 from spin–orbit coupling in second variation and +0.00 from the dipolar fields between the atoms (without a sample's shape). Half the change in each element's spin–orbit energy is Rb +0.00, Mn +1.17, W +0.51, O −0.04. That splits what two elements cause together equally between them, and would add up to the first part if second order were exact.", "Orbital moments are means over a site's atoms, projected on orthogonalised (Löwdin) atomic orbitals, in second variation, and positive where parallel to the atom's spin.", "The dipolar part is summed over the spin density of the run without spin–orbit coupling. It leaves out each atom's field on itself, taking an atom to be all the points that lie nearest to it. With touching spheres as the atoms, it would be +0.02 meV per magnetic atom, in place of +0.00.", "In its projected form, r²SCAN sees the spin density only along the direction that is being tested, so a tilt of the spins away from that direction has no exchange field.", "The finest k-mesh has 192 points, with a smearing of 0.05 eV. The directions are compared by their free energies at that smearing. The PAW data and the cutoff, of 594 eV, are the defaults of the DFT code."]}, "run_times": {"this_property": ["r²SCAN single point (24 atoms, 24 k-points, spin-polarised): 2.0 min on 4 vCPUs (Intel Xeon).", "NumPy and SciPy, dipolar sum over the spin density: 69 s on 4 vCPUs (Intel Xeon).", "r²SCAN single point with force-theorem magnetic anisotropy, continued from the converged state, 2 runs (24 atoms, 24 k-points, spin-polarised): 3.5 min and 19 min (192-point k-mesh for the non-self-consistent bands) on 4 vCPUs (Intel Xeon).", "Together these used 1.7 vCPU-hours."]}}